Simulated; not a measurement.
{"formula": "WAl4", "space_group": "Cm", "property": "relaxed structure and ground state", "method": {"name": "r²SCAN", "program": "ABINIT 10.8.3", "in_general": "The crystal is relaxed with density functional theory in ABINIT, a plane-wave PAW code, using r²SCAN, a meta-GGA functional, with spin. DFT starts from a learned potential's guess (PET-MAD or PET-OMat) where that lies near the starting structure, and from the starting structure too where the guess goes far. A few collinear magnetic orders are tried wherever a moment survives, and the relaxation keeps the starting symmetry unless such an order lowers it. All this is at 0 K, for perfectly ordered crystals, without zero-point energy, spin–orbit coupling, a Hubbard U or long-range dispersion forces. ABINIT's PAW files are the JTH set, which was made with PBE."}, "values": {"volume_Å3_per_atom": 15.87, "density_g_per_cm3": 6.11, "formation_energy_eV_per_atom": -0.159, "band_gap_eV": 0.0, "magnetic_order": "none"}, "structure": {"cell": {"a": 5.244, "b": 17.699, "c": 5.206, "beta": 99.88}, "sites": [["W", "2a", 0, 0, 0], ["W", "4b", 0.161, 0.3635, 0.6632], ["Al", "2a", 0.4858, 0, 0.8399], ["Al", "2a", 0.8432, 0, 0.479], ["Al", "4b", 0.1753, 0.1181, 0.7766], ["Al", "4b", 0.2989, 0.2341, 0.4122], ["Al", "4b", 0.316, 0.3754, 0.1873], ["Al", "4b", 0.3351, 0.0769, 0.3034], ["Al", "4b", 0.4672, 0.2497, 0.9207]], "relaxed_in": "r²SCAN", "starting_structure": "a calculated one from the Materials Project", "before_relaxation": {"space_group": "Cm", "cell": {"a": 5.238, "b": 17.684, "c": 5.199, "beta": 99.7}, "sites": [["W", "2a", 0, 0, 0], ["W", "4b", 0.1607, 0.3634, 0.6632], ["Al", "2a", 0.486, 0, 0.8409], ["Al", "2a", 0.8436, 0, 0.4792], ["Al", "4b", 0.1753, 0.1183, 0.7773], ["Al", "4b", 0.2987, 0.2342, 0.4128], ["Al", "4b", 0.3148, 0.3754, 0.1868], ["Al", "4b", 0.3345, 0.077, 0.3039], ["Al", "4b", 0.4672, 0.2497, 0.9216]]}}, "notes_on_the_results": {"notes": ["Relaxed WAl₄: space group Cm, 15 atoms in the primitive cell, 15.87 Å³ per atom, 6.11 g/cm³", "Neighbours: W1 has 10 Al at 2.55 to 2.81 Å and 2 W at 3.32 Å. W2 has 11 Al at 2.54 to 2.83 Å and 1 W at 3.32 Å. Al1 and Al2 have 9 Al at 2.64 to 3.19 Å and 4 W at 2.68 to 2.83 Å. Al3 has 3 W (1 at 2.63, 1 at 2.68 and 1 at 2.73 Å) and 9 Al at 2.64 to 3.32 Å. Al4 has 9 Al at 2.66 to 3.24 Å and 2 W at 2.73 and 2.79 Å. Al5 has 3 W (1 at 2.66, 1 at 2.72 and 1 at 2.74 Å) and 10 Al at 2.67 to 3.32 Å. Al6 has 2 W at 2.54 and 2.55 Å and 10 Al at 2.72 to 3.19 Å [distorted icosahedron]. Al7 has 9 Al at 2.62 to 3.05 Å and 2 W at 2.70 and 2.77 Å.", "Formation energy: −0.159 eV per atom, from bcc W (space group Im-3m) and fcc Al (space group Fm-3m).", "Magnetism: no moments survive from a start with parallel spins.", "Band gap (r²SCAN): none, so it is a metal. The density of states at the Fermi level, averaged over about 0.1 eV, is 0.33 per eV per atom."]}, "run_times": {"this_calculation": ["ABINIT, r²SCAN single point, 2 runs (15 atoms): 4.4 min (20 k-points, spin-polarised, light settings) and 8.3 min (224 k-points) on 16 vCPUs (AMD EPYC).", "The learned potential PET-OMat, finite-difference Hessian to precondition DFT's relaxation (15 atoms): 15 s on 4 vCPUs (AMD EPYC).", "ABINIT, r²SCAN relaxation (15 atoms, 108 k-points, 4 steps): 16 min on 16 vCPUs (AMD EPYC).", "ABINIT, r²SCAN single point with band energies (15 atoms, 224 k-points, bands at 172 k-points): 10 min on 16 vCPUs (AMD EPYC).", "Together these used 10 vCPU-hours."]}}